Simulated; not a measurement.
{"formula": "Ba2CaCuCr2F14", "space_group": "C2/c", "property": "Bader charges", "method": {"name": "r²SCAN+U (U = 3 eV on Cu and 1 eV on Cr), with Bader's analysis of the density", "program": "our DFT code", "known_error": "In our tests on over 100 crystals, our DFT code's and VASP's mean charges of an element differed by 0.01 e in the median, and by about 0.3 e at most, in perchlorates, where our DFT code's match a calculation with all the electrons."}, "notes": ["A Bader charge is not an oxidation state: in a salt it's usually smaller, and in an alloy it also counts how the atoms share the space.", "Our own script averages the atoms' charges, and gives any maximum of the density on a bond between two like atoms of a non-metal or metalloid to those atoms.", "The remaining notes are on the crystal's structure and ground state.", "In our tests on five chlorides and bromides, the gap in r²SCAN with a U was up to 1.5 eV too narrow. We have tested no fluoride, whose gap may be several eV too narrow.", "r²SCAN+U can choose the wrong magnetic order, or give one to a crystal that really has none."], "caution": "The crystal's structure or ground state is in some doubt; see the notes after the results.", "structure": {"cell": {"a": 13.777, "b": 5.326, "c": 14.718, "beta": 91.54}, "sites": [["Ba", "8f", 0.1901, 0.4389, 0.1201], ["Ca", "4e", 0, 0.9242, 0.25], ["Cu", "4a", 0, 0, 0], ["Cr", "8f", 0.1208, 0.4827, 0.3758], ["F", "8f", 0.0092, 0.4284, 0.6562], ["F", "8f", 0.0545, 0.0632, 0.1156], ["F", "8f", 0.085, 0.2952, 0.4816], ["F", "8f", 0.1233, 0.204, 0.2941], ["F", "8f", 0.132, 0.2279, 0.9533], ["F", "8f", 0.1598, 0.3025, 0.7778], ["F", "8f", 0.2478, 0.0777, 0.5918]], "relaxed_in": "r²SCAN+U (U = 3 eV on Cu and 1 eV on Cr)", "starting_structure": "a measured one from the Crystallography Open Database"}, "values": {"mean_charges_e": {"Ba": 1.77, "Ca": 1.7, "Cu": 1.45, "Cr": 2.04, "F": -0.77}, "mean_basin_volumes_Å3": {"Ba": 23.4, "Ca": 11.3, "Cu": 9.1, "Cr": 7.4, "F": 13.4}}, "ground_state": {"method": "r²SCAN+U", "program": "our DFT code", "energy_above_hull_meV_per_atom": 0, "magnetic_order": "ferrimagnetic", "kind_of_order_is_decided_in_this_method": false}, "notes_on_the_results": {"notes": ["The remaining notes are on the crystal's structure and ground state.", "The magnetic order is undecided, since the lowest states are too close to rank with confidence."]}, "run_times": {"this_property": ["Our DFT code, r²SCAN+U single point with Bader charges (40 atoms, 80 k-points, spin-polarised): 1.7 min on 16 vCPUs (AMD EPYC)."]}}